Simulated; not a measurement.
{"series": "Monolayers with In on the site of a cation", "what_changes": "the host", "about": "These values are gathered from the members' own records, and the series may have further members that aren't given here. A pair of members is compared in the methods that have both. The methods disagree on it if two put it in opposite orders, each by more than any stated margin, and it's otherwise too close to tell if one is within that margin. Signs are counted likewise. A percentage is null where the mean size is within the margin. Agreement between methods doesn't show that they're right.", "quantities": [{"quantity": "the neutral defect's formation energy, with every element from its own phase, in eV", "methods_and_checks": ["Plane-wave DFT, of single defects or pairs in free-standing monolayers, in cells of 72 to 252 sites at Γ, with no spin–orbit coupling. Each charge's lowest shape and spin was searched for, and charged cells are corrected to a lone defect. HSE06, r²SCAN+rVV10 and rev-vdW-DF2 are relaxed on their own lattices. The screened hybrid, whose exact exchange follows the sheet's screening, is a single point on HSE06's structure. X_Y is X on a site of Y, v a vacancy, ad an adatom and i an interstitial. The levels missed their lab check, by about 15% of the gap against 12 that were measured on substrates, and ordered those no better than chance. HSE06's type of doping was right in 24 of 26 cases. No formation energy was checked against a measurement."], "members": [{"member": "In_Mo in MoS₂", "HSE06": 5.67, "r²SCAN+rVV10": 5.13, "rev-vdW-DF2": 5.48}, {"member": "In_W in WS₂", "HSE06": 5.57, "r²SCAN+rVV10": 5.04, "rev-vdW-DF2": 5.32}, {"member": "In_W in WSe₂", "HSE06": 4.28, "r²SCAN+rVV10": 3.81, "rev-vdW-DF2": 4.11}, {"member": "In_Mo in MoSe₂", "HSE06": 4.5, "r²SCAN+rVV10": 4.06, "rev-vdW-DF2": 4.38}, {"member": "In_Mo in MoTe₂", "HSE06": 3.18, "r²SCAN+rVV10": 2.88, "rev-vdW-DF2": 3.19}, {"member": "In_B in h-BN", "note": "The defect bends or strains the whole cell, so its energies depend on the cell's size, and a substrate would change them.", "HSE06": 6.87, "r²SCAN+rVV10": 6.74, "rev-vdW-DF2": 6.63}, {"member": "In_Hf in HfS₂", "note": "A carrier spreads over the cell, so this value depends on the cell's size. In r²SCAN+rVV10 it moves by +0.18 eV from Γ to the zone's boundary.", "HSE06": 5.26, "r²SCAN+rVV10": 4.79, "rev-vdW-DF2": 4.54}, {"member": "In_Zr in ZrSe₂", "note": "A carrier spreads over the cell, so this value depends on the cell's size. In r²SCAN+rVV10 it moves by +0.24 eV from Γ to the zone's boundary.", "HSE06": 4.19, "r²SCAN+rVV10": 3.87, "rev-vdW-DF2": 3.55}, {"member": "In_Pt in PtSe₂", "note": "Its reservoir is a metal that HSE06 suits poorly. The defect overlaps its images, so this value depends on the cell's size. In r²SCAN+rVV10 it moves by +0.20 eV from Γ to the zone's boundary.", "HSE06": 0.89, "r²SCAN+rVV10": 0.32, "rev-vdW-DF2": 0.44}, {"member": "In_Sn in SnS₂", "HSE06": 1.13, "r²SCAN+rVV10": 0.87, "rev-vdW-DF2": 0.87}, {"member": "In_Sn in SnSe₂", "note": "In rev-vdW-DF2 a carrier spreads over the cell, unlike in HSE06.", "HSE06": 0.64, "r²SCAN+rVV10": 0.44, "rev-vdW-DF2": 0.47}, {"member": "In_Ga in GaSe", "HSE06": 0.24, "r²SCAN+rVV10": 0.18, "rev-vdW-DF2": 0.27}, {"member": "In_Ga in GaS", "HSE06": 0.38, "r²SCAN+rVV10": 0.31, "rev-vdW-DF2": 0.4}, {"member": "In_Si in MoSi₂N₄", "note": "In r²SCAN+rVV10 and rev-vdW-DF2 a carrier spreads over the cell, unlike in HSE06.", "HSE06": 4.91, "r²SCAN+rVV10": 4.44, "rev-vdW-DF2": 4.41}, {"member": "In_Si in WSi₂N₄", "note": "A carrier spreads over the cell, so this value depends on the cell's size. In r²SCAN+rVV10 it moves by +0.11 eV from Γ to the zone's boundary.", "HSE06": 4.55, "r²SCAN+rVV10": 4.17, "rev-vdW-DF2": 4.14}, {"member": "In_Sn in SnO", "HSE06": 0.74, "r²SCAN+rVV10": 0.69, "rev-vdW-DF2": 0.95}, {"member": "In_Sn in SnS", "HSE06": 0.46, "r²SCAN+rVV10": 0.39, "rev-vdW-DF2": 0.59}, {"member": "In_Sn in SnSe", "HSE06": 0.35, "r²SCAN+rVV10": 0.27, "rev-vdW-DF2": 0.39}, {"member": "In_Ge in GeS", "HSE06": 0.19, "r²SCAN+rVV10": 0.07, "rev-vdW-DF2": 0.31}, {"member": "In_Ge in GeSe", "HSE06": 0.0, "r²SCAN+rVV10": -0.12, "rev-vdW-DF2": 0.04}, {"member": "In_Bi in BiOCl", "HSE06": -0.26, "r²SCAN+rVV10": -0.27, "rev-vdW-DF2": 0.17}], "agreement": {"margin": 0.1, "all methods": {"on_each_member's_sign": {"agree": 18, "disagree": 1, "too_close_to_tell": 2}, "on_each_pair's_order": {"agree": 187, "disagree": 6, "too_close_to_tell": 17}}, "r²SCAN+rVV10 against HSE06": {"on_each_member's_sign": {"agree": 19, "disagree": 0, "too_close_to_tell": 2}, "on_each_pair's_order": {"agree": 196, "disagree": 2, "too_close_to_tell": 12}, "mean_difference": -0.27, "mean_absolute_difference_as_percent_of_the_mean_size": 10.4, "mean_absolute_difference_in_changes_between_members_as_percent_of_their_mean_size": 8.2}, "rev-vdW-DF2 against HSE06": {"on_each_member's_sign": {"agree": 19, "disagree": 1, "too_close_to_tell": 1}, "on_each_pair's_order": {"agree": 188, "disagree": 4, "too_close_to_tell": 18}, "mean_difference": -0.147, "mean_absolute_difference_as_percent_of_the_mean_size": 9.5, "mean_absolute_difference_in_changes_between_members_as_percent_of_their_mean_size": 12.2}}}, {"quantity": "the (+1/0) level, in eV above the middle of each method's own gap", "methods_and_checks": ["Plane-wave DFT, of single defects or pairs in free-standing monolayers, in cells of 72 to 252 sites at Γ, with no spin–orbit coupling. Each charge's lowest shape and spin was searched for, and charged cells are corrected to a lone defect. HSE06, r²SCAN+rVV10 and rev-vdW-DF2 are relaxed on their own lattices. The screened hybrid, whose exact exchange follows the sheet's screening, is a single point on HSE06's structure. X_Y is X on a site of Y, v a vacancy, ad an adatom and i an interstitial. The levels missed their lab check, by about 15% of the gap against 12 that were measured on substrates, and ordered those no better than chance. HSE06's type of doping was right in 24 of 26 cases. No formation energy was checked against a measurement."], "members": [{"member": "In_Mo in MoS₂", "note": "HSE06's gap is 2.22 eV. At the charge +1, r²SCAN+rVV10 has another shape or spin than HSE06, and rev-vdW-DF2 starts from that.", "HSE06": -0.95, "screened hybrid": -0.93, "r²SCAN+rVV10": -0.91, "rev-vdW-DF2": -0.79}, {"member": "In_W in WS₂", "note": "HSE06's gap is 2.36 eV. At the charge +1, r²SCAN+rVV10 has another shape or spin than HSE06, and rev-vdW-DF2 starts from that.", "HSE06": -1.0, "screened hybrid": -0.99, "r²SCAN+rVV10": -0.94, "rev-vdW-DF2": -0.88}, {"member": "In_W in WSe₂", "note": "HSE06's gap is 2.08 eV.", "HSE06": -0.99, "screened hybrid": -0.96, "r²SCAN+rVV10": -0.93, "rev-vdW-DF2": -0.87}, {"member": "In_Mo in MoSe₂", "note": "HSE06's gap is 1.98 eV.", "HSE06": -0.96, "screened hybrid": -0.93, "r²SCAN+rVV10": -0.89, "rev-vdW-DF2": -0.82}, {"member": "In_Mo in MoTe₂", "note": "HSE06's gap is 1.57 eV. At the charge +1, r²SCAN+rVV10 has another shape or spin than HSE06, and rev-vdW-DF2 starts from that.", "HSE06": -0.79, "screened hybrid": -0.76, "r²SCAN+rVV10": -0.73, "rev-vdW-DF2": -0.61}, {"member": "In_B in h-BN", "note": "No such level was found in or near the gap."}, {"member": "In_Hf in HfS₂", "note": "HSE06's gap is 2.18 eV. A carrier spreads over the cell at one of the two charges, so this value depends on the cell's size. In r²SCAN+rVV10 it moves by +0.07 eV from Γ to the zone's boundary. At the charge +1, r²SCAN+rVV10 has another shape or spin than HSE06, and rev-vdW-DF2 starts from that. At the charge +1 the carrier is lower when spread over the cell in r²SCAN+rVV10, where a higher state that holds it is counted. In HSE06 the charge 0 is never the lowest (negative U).", "HSE06": -0.8, "screened hybrid": -1.02, "r²SCAN+rVV10": -1.39, "rev-vdW-DF2": -1.38}, {"member": "In_Zr in ZrSe₂", "note": "HSE06's gap is 1.21 eV. A carrier spreads over the cell at one of the two charges, so this value depends on the cell's size. In r²SCAN+rVV10 it moves by +0.06 eV from Γ to the zone's boundary. In the screened hybrid the perfect sheet's own level for trapped holes is deeper than this one or within 0.2 eV of it, so in this step the defect holds them little better, if at all. At the charge +1, r²SCAN+rVV10 has another shape or spin than HSE06, and rev-vdW-DF2 starts from that. At the charge +1 the carrier is lower when spread over the cell in HSE06 and r²SCAN+rVV10, where a higher state that holds it is counted.", "HSE06": -0.81, "screened hybrid": -1.05, "r²SCAN+rVV10": -1.2, "rev-vdW-DF2": -1.1}, {"member": "In_Pt in PtSe₂", "note": "HSE06's gap is 1.98 eV.", "HSE06": -1.16, "screened hybrid": -1.09, "r²SCAN+rVV10": -1.03, "rev-vdW-DF2": -0.91}, {"member": "In_Sn in SnS₂", "note": "HSE06's gap is 2.52 eV. In HSE06 the charge 0 is never the lowest (negative U).", "HSE06": 0.0, "screened hybrid": -0.17, "r²SCAN+rVV10": -0.5, "rev-vdW-DF2": -0.36}, {"member": "In_Sn in SnSe₂", "note": "HSE06's gap is 1.52 eV. In rev-vdW-DF2 a carrier spreads over the cell, unlike in HSE06. In HSE06 the charge 0 is never the lowest (negative U).", "HSE06": 0.05, "screened hybrid": -0.12, "r²SCAN+rVV10": -0.39, "rev-vdW-DF2": -0.25}, {"member": "In_Ga in GaSe", "note": "No such level was found in or near the gap."}, {"member": "In_Ga in GaS", "note": "HSE06's gap is 3.24 eV. In HSE06 and the screened hybrid the perfect sheet's own level for trapped holes is deeper than this one or within 0.2 eV of it, so in this step the defect holds them little better, if at all.", "HSE06": -1.91, "screened hybrid": -1.92}, {"member": "In_Si in MoSi₂N₄", "note": "No such level was found in or near the gap."}, {"member": "In_Si in WSi₂N₄", "note": "No such level was found in or near the gap."}, {"member": "In_Sn in SnO", "note": "HSE06's gap is 3.99 eV. At the charge +1, r²SCAN+rVV10 has another shape or spin than HSE06, and rev-vdW-DF2 starts from that.", "HSE06": -1.22, "screened hybrid": -1.4, "r²SCAN+rVV10": -1.47, "rev-vdW-DF2": -1.29}, {"member": "In_Sn in SnS", "note": "HSE06's gap is 2.23 eV. In HSE06 the charge 0 is never the lowest (negative U).", "HSE06": -0.03, "screened hybrid": -0.16, "r²SCAN+rVV10": -0.22, "rev-vdW-DF2": -0.13}, {"member": "In_Sn in SnSe", "note": "HSE06's gap is 1.60 eV. In HSE06 the charge 0 is never the lowest (negative U).", "HSE06": -0.09, "screened hybrid": -0.17, "r²SCAN+rVV10": -0.21, "rev-vdW-DF2": -0.23}, {"member": "In_Ge in GeS", "note": "HSE06's gap is 2.46 eV.", "HSE06": -0.64, "screened hybrid": -0.78, "r²SCAN+rVV10": -0.71, "rev-vdW-DF2": -0.5}, {"member": "In_Ge in GeSe", "note": "HSE06's gap is 1.91 eV.", "HSE06": -0.49, "screened hybrid": -0.59, "r²SCAN+rVV10": -0.54, "rev-vdW-DF2": -0.53}, {"member": "In_Bi in BiOCl", "note": "No such level was found in or near the gap, though a (+2/0) level was."}], "agreement": {"margin": 0.1, "all methods": {"on_each_member's_sign": {"agree": 12, "disagree": 0, "too_close_to_tell": 4}, "on_each_pair's_order": {"agree": 86, "disagree": 11, "too_close_to_tell": 23}}, "screened hybrid against HSE06": {"on_each_member's_sign": {"agree": 12, "disagree": 0, "too_close_to_tell": 4}, "on_each_pair's_order": {"agree": 92, "disagree": 2, "too_close_to_tell": 26}, "mean_difference": -0.0781, "mean_absolute_difference_as_percent_of_the_mean_size": 13.7, "mean_absolute_difference_in_changes_between_members_as_percent_of_their_mean_size": 20.2}, "r²SCAN+rVV10 against HSE06": {"on_each_member's_sign": {"agree": 11, "disagree": 0, "too_close_to_tell": 4}, "on_each_pair's_order": {"agree": 74, "disagree": 11, "too_close_to_tell": 20}, "mean_difference": -0.145, "mean_absolute_difference_as_percent_of_the_mean_size": 30.3, "mean_absolute_difference_in_changes_between_members_as_percent_of_their_mean_size": 54.0}, "rev-vdW-DF2 against HSE06": {"on_each_member's_sign": {"agree": 11, "disagree": 0, "too_close_to_tell": 4}, "on_each_pair's_order": {"agree": 73, "disagree": 10, "too_close_to_tell": 22}, "mean_difference": -0.0513, "mean_absolute_difference_as_percent_of_the_mean_size": 30.0, "mean_absolute_difference_in_changes_between_members_as_percent_of_their_mean_size": 55.2}}}, {"quantity": "the (0/-1) level, in eV above the middle of each method's own gap", "methods_and_checks": ["Plane-wave DFT, of single defects or pairs in free-standing monolayers, in cells of 72 to 252 sites at Γ, with no spin–orbit coupling. Each charge's lowest shape and spin was searched for, and charged cells are corrected to a lone defect. HSE06, r²SCAN+rVV10 and rev-vdW-DF2 are relaxed on their own lattices. The screened hybrid, whose exact exchange follows the sheet's screening, is a single point on HSE06's structure. X_Y is X on a site of Y, v a vacancy, ad an adatom and i an interstitial. The levels missed their lab check, by about 15% of the gap against 12 that were measured on substrates, and ordered those no better than chance. HSE06's type of doping was right in 24 of 26 cases. No formation energy was checked against a measurement."], "members": [{"member": "In_Mo in MoS₂", "note": "HSE06's gap is 2.22 eV.", "HSE06": 0.25, "screened hybrid": 0.26, "r²SCAN+rVV10": 0.22, "rev-vdW-DF2": 0.13}, {"member": "In_W in WS₂", "note": "HSE06's gap is 2.36 eV.", "HSE06": 0.16, "screened hybrid": 0.17, "r²SCAN+rVV10": 0.15, "rev-vdW-DF2": 0.07}, {"member": "In_W in WSe₂", "note": "HSE06's gap is 2.08 eV.", "HSE06": 0.16, "screened hybrid": 0.18, "r²SCAN+rVV10": 0.18, "rev-vdW-DF2": 0.11}, {"member": "In_Mo in MoSe₂", "note": "HSE06's gap is 1.98 eV.", "HSE06": 0.22, "screened hybrid": 0.25, "r²SCAN+rVV10": 0.23}, {"member": "In_Mo in MoTe₂", "note": "HSE06's gap is 1.57 eV.", "HSE06": 0.09, "screened hybrid": 0.17, "r²SCAN+rVV10": 0.16, "rev-vdW-DF2": 0.1}, {"member": "In_B in h-BN", "note": "HSE06's gap is 5.67 eV.", "HSE06": 0.28, "screened hybrid": 0.37, "r²SCAN+rVV10": -0.15, "rev-vdW-DF2": 0.13}, {"member": "In_Hf in HfS₂", "note": "HSE06's gap is 2.18 eV. A carrier spreads over the cell, so this is a shallow, band-like level whose depth is mostly set by the cell's size, above all in the screened hybrid. In r²SCAN+rVV10 it moves by -0.16 eV from Γ to the zone's boundary. In HSE06 the charge 0 is never the lowest (negative U).", "HSE06": -0.84, "screened hybrid": -0.87, "r²SCAN+rVV10": -0.6, "rev-vdW-DF2": -0.4}, {"member": "In_Zr in ZrSe₂", "note": "HSE06's gap is 1.21 eV. A carrier spreads over the cell, so this is a shallow, band-like level whose depth is mostly set by the cell's size, above all in the screened hybrid. In r²SCAN+rVV10 it moves by -0.19 eV from Γ to the zone's boundary.", "HSE06": -0.42, "screened hybrid": -0.42, "r²SCAN+rVV10": -0.27, "rev-vdW-DF2": -0.08}, {"member": "In_Pt in PtSe₂", "note": "HSE06's gap is 1.98 eV.", "HSE06": -0.46, "screened hybrid": -0.37, "r²SCAN+rVV10": -0.3, "rev-vdW-DF2": -0.18}, {"member": "In_Sn in SnS₂", "note": "HSE06's gap is 2.52 eV. In HSE06 the charge 0 is never the lowest (negative U).", "HSE06": -0.64, "screened hybrid": -0.66, "r²SCAN+rVV10": -0.45, "rev-vdW-DF2": -0.25}, {"member": "In_Sn in SnSe₂", "note": "HSE06's gap is 1.52 eV. In rev-vdW-DF2 a carrier spreads over the cell, unlike in HSE06. In HSE06 the charge 0 is never the lowest (negative U).", "HSE06": -0.29, "screened hybrid": -0.31, "rev-vdW-DF2": 0.03}, {"member": "In_Ga in GaSe", "note": "HSE06's gap is 2.85 eV. In HSE06 and the screened hybrid the perfect sheet's own level for trapped electrons is deeper than this one or within 0.2 eV of it, so in this step the defect holds them little better, if at all. At the charge -1 the carrier is lower when spread over the cell in HSE06, where a higher state that holds it is counted.", "HSE06": 1.8, "screened hybrid": 1.83, "r²SCAN+rVV10": 1.64}, {"member": "In_Ga in GaS", "note": "HSE06's gap is 3.24 eV. At the charge -1 the carrier is lower when spread over the cell in r²SCAN+rVV10, where a higher state that holds it is counted.", "HSE06": 1.93, "screened hybrid": 1.97, "r²SCAN+rVV10": 1.79}, {"member": "In_Si in MoSi₂N₄", "note": "HSE06's gap is 2.28 eV. In the screened hybrid, r²SCAN+rVV10, rev-vdW-DF2 and r²SCAN+rVV10 with spin–orbit coupling a carrier spreads over the cell, unlike in HSE06.", "HSE06": -0.66, "screened hybrid": -0.64, "r²SCAN+rVV10": -0.55, "rev-vdW-DF2": -0.48}, {"member": "In_Si in WSi₂N₄", "note": "HSE06's gap is 2.64 eV. A carrier spreads over the cell, so this is a shallow, band-like level whose depth is mostly set by the cell's size, above all in the screened hybrid. In r²SCAN+rVV10 it moves by -0.11 eV from Γ to the zone's boundary.", "HSE06": -0.84, "screened hybrid": -0.79, "r²SCAN+rVV10": -0.71, "rev-vdW-DF2": -0.63}, {"member": "In_Sn in SnO", "note": "HSE06's gap is 3.99 eV.", "HSE06": -0.18, "screened hybrid": -0.08, "r²SCAN+rVV10": -0.16, "rev-vdW-DF2": -0.31}, {"member": "In_Sn in SnS", "note": "HSE06's gap is 2.23 eV. In HSE06 the charge 0 is never the lowest (negative U).", "HSE06": -0.07, "screened hybrid": -0.06, "r²SCAN+rVV10": -0.12, "rev-vdW-DF2": -0.22}, {"member": "In_Sn in SnSe", "note": "HSE06's gap is 1.60 eV. In HSE06 the charge 0 is never the lowest (negative U).", "HSE06": -0.19, "screened hybrid": -0.19, "r²SCAN+rVV10": -0.17, "rev-vdW-DF2": -0.2}, {"member": "In_Ge in GeS", "note": "HSE06's gap is 2.46 eV.", "HSE06": -0.05, "screened hybrid": -0.02, "r²SCAN+rVV10": -0.03, "rev-vdW-DF2": -0.13}, {"member": "In_Ge in GeSe", "note": "HSE06's gap is 1.91 eV.", "HSE06": -0.11, "screened hybrid": -0.1, "r²SCAN+rVV10": -0.06, "rev-vdW-DF2": -0.17}, {"member": "In_Bi in BiOCl", "note": "HSE06's gap is 3.77 eV. In HSE06 the charge -1 is never the lowest (negative U).", "HSE06": 1.61, "screened hybrid": 1.64, "r²SCAN+rVV10": 1.44, "rev-vdW-DF2": 1.31}]}]}